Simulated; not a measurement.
{"formula": "La6Mg5Ag", "space_group": "Cmmm", "property": "electric field gradients and quadrupole couplings", "method": {"name": "r²SCAN", "program": "dft", "known_error": "In our tests on 74 crystals, 83 quadrupole couplings of various elements lay typically 10% from the measured ones, and within 25% four times in five, though small ones can be far off."}, "notes": ["The gradients are for atoms at rest. Vzz is the tensor's principal value of largest size. A coupling is the size of eQVzz/h, for the isotope's tabulated quadrupole moment Q (Stone, IAEA, INDC(NDS)-0833, 2021). A site's number counts its element's sites in the structure's order."], "caution": "Some of these results are doubtful; see the notes after them.", "values": {"sites": {"La1": {"Vzz_1e21_V_per_m2": 1.15, "asymmetry": 0.83, "Vzz_axis": "along b", "isotope": "139La", "quadrupole_coupling_size_MHz": 5.75, "highest_NQR_line_MHz": 1.14}, "La2": {"Vzz_1e21_V_per_m2": -1.31, "asymmetry": 0.11, "Vzz_axis": "along its bonds to Ag and Mg", "isotope": "139La", "quadrupole_coupling_size_MHz": 6.5, "highest_NQR_line_MHz": 1.39}, "Mg1": {"Vzz_1e21_V_per_m2": 0.5, "asymmetry": 0.36, "isotope": "25Mg", "quadrupole_coupling_size_MHz": 2.38, "highest_NQR_line_MHz": 0.698}, "Mg2": {"Vzz_1e21_V_per_m2": -0.04, "asymmetry": 0.8, "isotope": "25Mg", "quadrupole_coupling_size_MHz": 0.207, "highest_NQR_line_MHz": 0.057}, "Mg3": {"Vzz_1e21_V_per_m2": -0.16, "asymmetry": 0.64, "isotope": "25Mg", "quadrupole_coupling_size_MHz": 0.772, "highest_NQR_line_MHz": 0.216}, "Ag": {"Vzz_1e21_V_per_m2": 1.67, "asymmetry": 0.06}}}, "structure": {"cell": {"a": 5.586, "b": 16.773, "c": 7.9}, "sites": [["La", "4k", 0, 0, 0.2566], ["La", "8n", 0, 0.3377, 0.251], ["Mg", "2b", 0.5, 0, 0], ["Mg", "4i", 0, 0.1692, 0], ["Mg", "4j", 0, 0.1744, 0.5], ["Ag", "2c", 0.5, 0, 0.5]], "relaxed_in": "r²SCAN", "starting_structure": "a calculated one from the Alexandria database"}, "ground_state": {"method": "r²SCAN", "program": "dft", "energy_above_hull_meV_per_atom": 18, "magnetic_order": "none"}, "notes_on_the_results": {"notes": ["At La1, a coarser mesh of k-points changes the gradient by 8%.", "At La2, a coarser mesh of k-points changes the gradient by 7%.", "At Mg1, Mg2, Mg3 and Ag, a coarser mesh of k-points may change the gradient by up to a quarter, or by 0.04 × 10²¹ V/m² where it is small.", "Where the asymmetry is near 1, Vzz's sign and axis say little."]}, "run_times": {"this_property": ["r²SCAN single point with electric field gradients, 2 runs (12 atoms): 11 s (300 k-points) and 20 s (540 k-points) on 16 vCPUs (AMD EPYC)."]}}